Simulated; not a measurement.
{"formula": "Sr2Ag5In4", "space_group": "Fmmm", "property": "plasma frequency and Fermi velocity", "method": {"name": "r²SCAN", "program": "The DFT code and BoltzTraP2 26.3.1", "known_error": "In our tests on 28 metals, its plasma frequencies missed the measured ones by 13% in the median and were mostly too high, most of all in the magnets Fe and FeSn, at 1.7 and 2.6 times the measured."}, "notes": ["BoltzTraP2 interpolated the bands from 957 irreducible k-points. The sums over the Fermi surface are at 300 K, without spin–orbit coupling. The plasma frequency is Drude's, unscreened. All electrons are taken to have one mean free path λ, which isn't calculated. Correlations that make electrons heavier are left out."], "values": {"plasma_frequency_eV": 3.6, "rms_fermi_velocity_1e5_m_per_s": 5.7, "resistivity_times_mean_free_path_1e-16_ohm_m2": 24.1, "lowest_plasma_frequency_eV": 3.36, "highest_plasma_frequency_eV": 3.78, "resistivity_times_mean_free_path_along_best_axis_1e-16_ohm_m2": 22.6, "resistivity_times_mean_free_path_along_worst_axis_1e-16_ohm_m2": 26.8}, "structure": {"cell": {"a": 5.949, "b": 10.386, "c": 17.831}, "sites": [["Sr", "8i", 0, 0, 0.3487], ["Ag", "4a", 0, 0, 0], ["Ag", "8e", 0.25, 0.25, 0], ["Ag", "8f", 0.25, 0.25, 0.25], ["In", "16m", 0, 0.1594, 0.1271]], "relaxed_in": "r²SCAN", "starting_structure": "a calculated one from the Alexandria database"}, "ground_state": {"method": "r²SCAN", "program": "dft", "energy_above_hull_meV_per_atom": 71, "magnetic_order": "none"}, "notes_on_the_results": {"notes": ["The plasma frequency is 3.78 eV along c, 3.63 along b and 3.36 along a, with a root mean square of 3.60. On their own k-mesh, these sums have 0.38 states per eV and atom at the Fermi level.", "The resistivity times λ is 22.6 × 10⁻¹⁶ Ω m² along b, 23.4 along c and 26.8 along a, with a harmonic mean of 24.1."]}, "run_times": {"this_property": ["r²SCAN single point with band energies, 7 runs (11 atoms, 192 k-points): from 11 s (bands at 65 k-points) to 36 s (bands at 350 k-points) on 16 vCPUs (AMD EPYC), summing to 3.1 min.", "BoltzTraP2, band interpolation and Boltzmann transport, 4 runs (11 atoms, 5 bands): from 4 s (65 irreducible k-points) to 9 s (957 irreducible k-points) on 4 vCPUs (AMD EPYC), summing to 25 s.", "Together these used 52 vCPU-minutes."]}}